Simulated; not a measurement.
{"formula": "TlPmGeCl6", "space_group": "P-31c", "property": "relaxed structure and formation energy", "method": {"name": "r²SCAN+rVV10", "program": "our DFT code"}, "notes": ["A learned potential took the relaxation's first steps, and DFT finished it. No distortion of lower symmetry was looked for, except any that an order of spins or orbitals brings, so the crystal may be unstable against one.", "The values with spin–orbit coupling rest on a further run, with no atom moved. All the others leave it out. In our tests on six compounds, our DFT code and VASP differed by 0.01 eV per atom on average in the coupling's effect on the formation energy.", "The hull is built from a list of measured and predicted phases of these elements, in the same method. Most of those were relaxed by a learned potential and then loosely by DFT, which in a few left the potential's cell as it was.", "The density takes Pm's mass number as 145.", "Our list of phases has no other structure of this formula, so none was compared.", "Pm is calculated as trivalent, with its 4f electrons held in the core, so their moment and levels are left out. Its PAW file is pslibrary's, regenerated with an added f projector that was set by agreement with VASP.", "Holding 4f in the core leaves false steps in formation energy from one lanthanide to the next. The energy above the hull mostly cancels these steps. A frozen 4f shell overstates the lanthanides' contraction. In our r²SCAN tests against measured cells, insulators' volumes were typically 2% too large with Pr or Nd and 1 to 2% too small with Dy to Tm, against 0.5% too large with Y, La or Lu.", "Promethium has no stable isotope, so this crystal is radioactive.", "The gap in r²SCAN+rVV10 is usually too narrow, but the 4f levels that are left out, above all Pr's and Tb's, can really lie inside a wide gap, and make the real one narrower still.", "With spin–orbit coupling a gap in r²SCAN+rVV10 is usually too narrow, so it needn't be nearer the real one than the gap without.", "Its values with spin–orbit coupling are our DFT code's without it, plus the changes that VASP finds in r²SCAN, since our DFT code can't add it with our PAW files that hold 4f electrons in the core."], "structure": {"cell": {"a": 7.033, "c": 13.084}, "sites": [["Tl", "2b", 0, 0, 0], ["Pm", "2c", "1/3", "2/3", 0.25], ["Ge", "2d", "2/3", "1/3", 0.25], ["Cl", "12i", 0.0068, 0.3776, 0.6332]], "relaxed_in": "r²SCAN+rVV10", "before_relaxation": {"source": "a calculated one from the Alexandria database", "space_group": "P-31c", "cell": {"a": 7.097, "c": 13.899}, "sites": [["Tl", "2b", 0, 0, 0], ["Pm", "2c", "1/3", "2/3", 0.25], ["Ge", "2d", "2/3", "1/3", 0.25], ["Cl", "12i", 0.0044, 0.3725, 0.6402]]}}, "values": {"formation_energy_eV_per_atom": -1.747, "energy_above_hull_meV_per_atom": 90, "band_gap_eV": 3.85, "gap_is_direct": false, "least_direct_gap_eV": 4.07, "density_g_per_cm3": 3.76, "volume_Å3_per_atom": 31.13, "magnetic_order_without_4f_moments": "none", "formation_energy_with_spin_orbit_eV_per_atom": -1.728, "band_gap_with_spin_orbit_eV": 3.66, "least_direct_gap_with_spin_orbit_eV": 3.71, "dimensions_of_bonding": 3, "is_polar": false, "nearest_neighbours_Å": {"Ge–Cl": 2.66, "Pm–Cl": 2.72, "Tl–Cl": 3.16}, "neighbours": {"Tl": "6 Cl at 3.16 Å [TlCl₆ octahedron]", "Pm": "6 Cl at 2.72 Å [PmCl₆ octahedron, angles 81 to 97°]", "Ge": "6 Cl at 2.66 Å [GeCl₆ octahedron, angles 83 to 97°]", "Cl": "1 Ge at 2.66 Å, 1 Pm at 2.72 Å and 1 Tl at 3.16 Å"}, "lowest_mixture_of_other_formulas": [{"formula": "TlGeCl3", "space_group": "P2_1/m", "share_of_atoms": 0.556, "formation_energy_eV_per_atom": -1.101, "structure_is_from": "Alexandria"}, {"formula": "PmCl3", "space_group": "P6_3/m", "share_of_atoms": 0.444, "formation_energy_eV_per_atom": -2.756, "structure_is_by_analogy": true}], "energy_above_that_mixture_meV_per_atom": 90}, "notes_on_the_results": {"notes": ["Through its 6 Cl, Tl shares corners with 6 Pm and 6 Ge. Through its 6 Cl, Pm shares edges with 3 Ge, and corners with 6 Tl. Through its 6 Cl, Ge shares edges with 3 Pm, and corners with 6 Tl.", "The formation energy is relative to hcp Tl, double hcp Pm, diamond Ge and Cl₂ molecules.", "No moments survive from a start with parallel spins.", "The band gap is indirect, from Γ to a point near k = (0.34, 0.26, 0). The least direct gap lies at Γ. Here k is in the reciprocal axes of the conventional cell.", "In VASP's r²SCAN, the gap with spin–orbit coupling is 3.70 eV, against 3.90 eV without it. Its band edges weren't searched for again with spin–orbit coupling, so its gap with that may be too wide."], "on_the_method": {"known_error": "On compounds with a large volume per atom in our tests, it missed measured formation enthalpies by 0.06 eV per atom and volumes by 1.7% on average. Its competing phases and elements may have used any of our builds. Put on one zero, their energies agreed within 0.13 meV per atom in nine of ten, but about one magnetic run in fifty ended in another state."}}, "run_times": {"relaxation_and_ground_state": ["The learned potential PET-OMat, first guess at the structure, which DFT may not use (18 atoms): 8 s on 4 vCPUs (Intel Xeon).", "Our DFT code, r²SCAN+rVV10 single point (18 atoms, 32 k-points, spin-polarised): 27 s on 16 vCPUs (Intel Xeon).", "Our DFT code, r²SCAN+rVV10 relaxation, 2 runs (18 atoms): 9 s (75 k-points, 2 steps) and 13 s (32 k-points, 8 steps) on 16 vCPUs (Intel Xeon).", "Our DFT code, r²SCAN+rVV10 single point with band energies, 2 runs (18 atoms, 32 k-points): 13 s (bands at 25 k-points) and 19 s (bands at 29 k-points) on 16 vCPUs (Intel Xeon)."]}}